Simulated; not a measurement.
{"formula": "SnBi2Te", "space_group": "P4/nmm", "property": "optical response and colour of a metal", "method": {"name": "r²SCAN+rVV10", "program": "dft", "known_error": "In our tests on 21 metals, its reflectance near 633 nm missed the measured one by 4 percentage points in the median, but by 19 to 28 in copper, TiN and AuAl₂, and in an earlier test by 38 in VN."}, "notes": ["The spectrum is that of independent particles, without local fields or spin–orbit coupling. The free electrons' damping isn't calculated, but taken as 0.1 eV. The transitions between bands are smeared by 0.1 eV, and their lifetimes, which would smooth peaks and dips, are left out.", "A reflectance is a flat surface's at normal incidence, and the colour is that of its mirror reflection in daylight. They and ε are means over polarisations. The film is free-standing and has that mean ε, and the sunlight is AM1.5G. The sphere is far smaller than the wavelength, and a value for a range is a mean over photon energy.", "The lowest plasmon is taken as the first energy at which ε₁ rises through zero with an ε₂ under 2, or under 5 if that zero is sharp. The strongest peak of energy loss can lie far higher. Over 8 eV ε₁ often grazes zero, so the plasmon can be many eV wide, and another zero could have counted. Its energy hasn't been tested against measurement."], "caution": "Some of these results are doubtful; see the notes after them.", "values": {"unscreened_plasma_energy_of_free_electrons_eV": 3.62, "least_unscreened_plasma_energy_over_polarisations_eV": 0.31, "polarisation_of_plasmon_and_onset": "across c", "lowest_plasmon_eV": 14.43, "interband_onset_eV": null, "reflectance_percent": {"450 nm": 78, "550 nm": 78, "633 nm": 80, "650 nm": 80}, "permittivity_at_633_nm": {"ε1": -28, "ε2": 26}, "interband_ε2": {"0.5 eV": 95, "0.75 eV": 59, "1 eV": 78, "1.25 eV": 56, "1.5 eV": 48, "2 eV": 24, "3 eV": 7.9, "5 eV": 1.7}, "plasmonic_quality_−ε1/ε2_at_633_nm": 1.1, "colour_CIELAB": {"L*": 91, "a*": 1, "b*": 0, "C*": 1}, "sunlight_absorbed_by_an_opaque_piece_percent": 21, "daylight_through_a_10_nm_film_percent": 16, "width_of_hyperbolic_range_eV": 0.44, "absorption_of_a_small_sphere_in_water_um2_per_um3": {"400 to 700 nm": 8.6, "700 to 1350 nm": 2.1}, "mean_interband_ε2_from_800_to_2500_nm": 62}, "structure": {"origin_choice": 2, "cell": {"a": 4.52, "c": 12.996}, "sites": [["Sn", "2c", 0.25, 0.25, 0.1108], ["Bi", "2c", 0.25, 0.25, 0.3669], ["Bi", "2c", 0.25, 0.25, 0.6044], ["Te", "2c", 0.25, 0.25, 0.8797]], "relaxed_in": "r²SCAN+rVV10", "starting_structure": "a calculated one from the Alexandria database"}, "ground_state": {"method": "r²SCAN+rVV10", "program": "dft", "energy_above_hull_meV_per_atom": 44, "magnetic_order": "none"}, "notes_on_the_results": {"notes": ["The free electrons' plasma energy is 3.62 eV (4.4 across c and 0.3 along c). The plasmon is given for light polarised across c, where the crystal conducts best. That polarisation's ε₁ first rises through zero at 5.37 eV, but with an ε₂ of 2.3 that is too damped to count as a plasmon. With such a loss a zero counts only if its width is under a fifth of its energy, and this one's width is 1.38 eV. The lowest zero that is sharp, or has little loss, is the plasmon at 14.43 eV. By axis, the lowest plasmons are: none under 8 eV (a zero at 5.37 eV is too damped) across c and 5.30 eV (a zero at 1.40 eV is too damped) along c.", "Up to 8 eV, the mean ε₂ of the transitions between bands has a local peak of 6.7 at 6.3 eV. For light polarised across c, the ε₂ of the transitions between bands is already over 1 at 0.3 eV, the lowest energy that is looked at, so no onset is given. A clear window, in which it stays under 1 just above the plasmon, is looked for only where the plasmon lies under 5 eV.", "At 633 nm, depending on the polarisation, it reflects 81% across c and 78% along c, a contrast of 3 points.", "Between 0.5 and 5 eV, a small sphere of it in water absorbs with its most prominent peak at 4.56 eV, where its cross-section for each volume is 265 μm² per μm³ and ε is −3.3 + 1.7i for the polarisation that absorbs most. The sphere's plasmon needs ε₁ near −3.5 and a small ε₂.", "From 0.40 eV to 0.84 eV the crystal is hyperbolic: ε₁ is negative for one polarisation and positive for another, and in both larger in size than ε₂. The loss matters least at 0.60 eV, where ε is −154 + 82i across c and 104 + 28i along c. Its lower end is set by the negative ε₁, and just beyond it ε is −349 + 357i across c. Its upper end is set by the positive ε₁, and just beyond it ε is 98 + 104i along c.", "Along the direction that has next to no free electrons, ε₁ is negative near 3.3 eV, just above a strong transition between bands. Local fields would move that resonance up, and its lifetime, which the smearing here gives no far tail, would weaken it. So a contrast, a colour or a hyperbolic range that rests on it is unreliable.", "The remaining notes are on the crystal's structure and ground state.", "The crystal's relaxation began in space group P2_1/m with 8 atoms in the primitive cell, and ended within 0.03 Å of the higher symmetry of space group P4/nmm.", "The ground state's bands, in r²SCAN+rVV10, touch or overlap only slightly, and that functional can close a real gap.", "Spin–orbit coupling takes the ground state's density of states at the Fermi level from 0.14 to 0.20 per eV per atom."]}, "run_times": {"this_property": ["r²SCAN+rVV10 single point with independent-particle optics (8 atoms, 240 k-points, 120-point k-mesh for the optics, 131 bands, k·p interpolation between the k-points): 62 s on 16 vCPUs (AMD EPYC)."]}}